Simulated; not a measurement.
{"formula": "V4O7F5", "space_group": "P1", "property": "orbital make-up of the electronic states", "method": {"name": "r²SCAN+U (U = 1 eV on V), with Löwdin's projections of the states", "program": "our DFT code", "known_error": "In our tests on eleven compounds of Cr to Ni, VASP's U, which acts on other orbitals than our DFT code's, gave the d states 1 to 9 points more of the valence edge, in one made the lowest empty state another band's, and moved the d states' centre up by up to 0.4 eV and the anion's p down by up to 0.6 in the five where those were compared, while another choice of orbitals often changes a share by 10 to 60% of itself."}, "notes": ["Our DFT code projects the states on free atoms' orbitals, made orthogonal by Löwdin's method, and our own script averages over energy, so counts and shares are approximate.", "A shell's centre is the mean energy of the middle 80% of its filled states, over all its element's atoms, and its marks are the means around their 10% and 90% points. Its count includes its share of the bonds, so a formally empty shell has one too.", "What a shell has below the lowest energy that is counted, as in the 2s bands of N, O and F, is left out, so its count can be short.", "Energies are from the valence-band top, and states are counted down to −12 eV. A shell may have gaps between its marks, so its centre is a mean and needn't be a level. Weight in a distant band can pull a mark far out, and the centre too.", "The U lowers the filled states of the shell that it acts on and raises the empty ones, so these figures depend on its size.", "The shares of the highest filled and the lowest empty state are means over any states that are degenerate with them. Those within 0.3 eV can differ, since a flatter band nearby can outweigh that state.", "The rest of the states lies in shells that aren't named, such as most elements' outer s, or in no orbital, as between the atoms. Most metals' empty p shells aren't projected on, so their neighbours' counts and shares take in part of that weight.", "The remaining notes are on the crystal's structure and ground state.", "r²SCAN+U can choose the wrong magnetic order, or give one to a crystal that really has none.", "A U can give moments to a compound with one d electron that really has none, as it does the metal SrVO₃, and VO₂, whose ions really pair."], "caution": "The crystal's structure or ground state is in some doubt; see the notes after the results.", "structure": {"cell": {"a": 5.224, "b": 5.113, "c": 8.916, "alpha": 74.81, "beta": 72.62, "gamma": 60.97}, "sites": [["V", "1a", 0, 0, 0], ["V", "1a", 0.211, 0.2252, 0.2392], ["V", "1a", 0.4349, 0.4409, 0.5109], ["V", "1a", 0.7147, 0.678, 0.7599], ["O", "1a", 0.0694, 0.0297, 0.1846], ["O", "1a", 0.119, 0.4902, 0.6374], ["O", "1a", 0.1489, 0.5177, 0.1079], ["O", "1a", 0.3389, 0.9211, 0.8924], ["O", "1a", 0.4092, 0.3369, 0.3584], ["O", "1a", 0.5735, 0.5469, 0.6778], ["O", "1a", 0.8046, 0.3617, 0.9384], ["F", "1a", 0.3387, 0.8379, 0.4325], ["F", "1a", 0.6059, -0.0161, 0.1469], ["F", "1a", 0.6725, 0.0424, 0.6029], ["F", "1a", 0.8792, 0.3881, 0.3965], ["F", "1a", 0.8929, 0.8542, 0.8656]], "relaxed_in": "r²SCAN+U (U = 1 eV on V)", "starting_structure": "a calculated one from the Alexandria database"}, "values": {"filled_shells": {"V 3d": {"electrons_per_atom": 2.8, "centre_eV": -4.54, "lower_mark_eV": -6.3, "upper_mark_eV": -1.6}, "O 2p": {"electrons_per_atom": 4.6, "centre_eV": -3.62, "lower_mark_eV": -5.7, "upper_mark_eV": -1.9}, "F 2p": {"electrons_per_atom": 5.6, "centre_eV": -4.61, "lower_mark_eV": -6.5, "upper_mark_eV": -2.8}}, "shares_within_0.3_eV_of_the_valence_band_top_percent": {"V 3d": 80, "O 2p": 15, "F 2p": 4, "the rest": 1}, "shares_within_0.3_eV_of_the_conduction_band_bottom_percent": {"V 3d": 78, "O 2p": 14, "F 2p": 5, "the rest": 2}, "shares_of_the_highest_filled_state_percent": {"V 3d": 78, "O 2p": 17, "F 2p": 4, "the rest": 1}, "shares_of_the_lowest_empty_state_percent": {"V 3d": 79, "O 2p": 16, "F 2p": 4, "the rest": 1}}, "ground_state": {"method": "r²SCAN+U", "program": "our DFT code", "energy_above_hull_meV_per_atom": 5, "magnetic_order": "antiferromagnetic"}, "notes_on_the_results": {"notes": ["The remaining notes are on the crystal's structure and ground state.", "The electrons with a U may settle in several states, and this is the lowest that a search found in this cell."]}, "run_times": {"this_property": ["Our DFT code, r²SCAN+U single point with density of states (32 atoms, 45 k-points, 539-point k-mesh for the density of states, spin-polarised): 9.6 min on 16 vCPUs (Intel Xeon)."]}}